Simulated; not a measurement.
{"formula": "Gd2WO6", "space_group": "C2/c", "property": "band gap", "method": {"name": "HSE06, without phonons or spin–orbit coupling, but for the values that name the coupling", "program": "dft", "known_error": "In our tests on 35 oxides of early transition metals to which it gave over 4 eV, HSE06's gap was always wider than the measured one, mostly an edge of absorption, by 1.0 eV on average."}, "notes": ["That is with the moments along c, and is only an estimate, since a magnet's band edges may be other states in the two methods.", "Coordinates of k are in the reciprocal axes of the conventional cell.", "The remaining notes are on the crystal's structure and ground state.", "r²SCAN can choose the wrong magnetic order, or give one to a crystal that really has none."], "caution": "The crystal's structure or ground state is in some doubt; see the notes after the results.", "structure": {"cell": {"a": 16.426, "b": 11.174, "c": 5.424, "beta": 107.65}, "sites": [["Gd", "4e", 0, 0.1082, 0.25], ["Gd", "4e", 0, 0.6332, 0.25], ["Gd", "8f", 0.1715, 0.1155, 0.884], ["W", "8f", 0.1533, 0.3544, 0.4366], ["O", "8f", 0.0761, 0.238, 0.5804], ["O", "8f", 0.0802, 0.4658, 0.4826], ["O", "8f", 0.092, 0.0161, 0.0784], ["O", "8f", 0.1044, 0.2797, 0.1272], ["O", "8f", 0.2306, 0.295, 0.7328], ["O", "8f", 0.2328, 0.4478, 0.3604]], "relaxed_in": "r²SCAN", "starting_structure": "a calculated one from the Open Quantum Materials Database"}, "values": {"band_gap_eV": 4.11, "gap_type": "indirect", "valence_top_at": "Γ", "conduction_bottom_at": "zone-boundary point k = (0.5, 0.5, −0.5)", "least_direct_gap_eV": 4.21, "least_direct_gap_at": "zone-boundary point k = (1, 0, 0)", "band_gap_with_spin_orbit_eV": 4.08}, "ground_state": {"method": "r²SCAN", "program": "dft", "energy_above_hull_meV_per_atom": 0, "band_gap_eV": 3.04, "band_gap_with_spin_orbit_eV": 3.01, "magnetic_order": "antiferromagnetic", "kind_of_order_is_decided_in_this_method": false}, "notes_on_the_results": {"notes": ["The gap with spin–orbit coupling is HSE06's, less the 0.03 eV that the coupling takes from the gap in r²SCAN on this structure.", "The remaining notes are on the crystal's structure and ground state.", "The magnetic order is undecided, since the lowest states are too close to rank with confidence."]}, "run_times": {"this_property": ["HSE06 single point with band energies (36 atoms, 12 k-points, bands at 5 k-points, spin-polarised): 97 s on 16 vCPUs (AMD EPYC)."]}}